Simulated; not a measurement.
{"formula": "Ba2FeWO6", "space_group": "R-3m", "property": "pair of antisites", "of": {"defect": "two of Ba, Fe and W on each other's sites", "charge": 0}, "method": {"name": "r²SCAN+U (U = 2.5 eV on Fe and 3 eV on W) supercell, relaxed in a fixed cell", "program": "dft", "known_error": "It wasn't checked against measurement; in our tests larger cells changed it by up to 0.52 eV, and may change it by more where the two atoms aren't neighbours or leave their sites."}, "notes": ["Only the neutral defect was calculated, though in a crystal with a gap a charged one may cost less.", "An element's sites are numbered in the order in which the structure lists them.", "The values leave out spin–orbit coupling.", "The remaining notes are on the crystal's structure and ground state.", "In our tests on oxides, the gap in r²SCAN with a U missed measured ones by 0.5 eV on average, and was about as often too wide as too narrow.", "r²SCAN+U can choose the wrong magnetic order, or give one to a crystal that really has none."], "caution": "Some of these results are doubtful; see the notes after them.", "values": {"energy_to_exchange_two_nearby_atoms_eV": null}, "structure": {"cell": {"a": 5.86, "c": 28.261}, "sites": [["Ba", "6c", 0, 0, 0.1287], ["Ba", "6c", 0, 0, 0.283], ["Fe", "6c", 0, 0, 0.4063], ["W", "3a", 0, 0, 0], ["W", "3b", 0, 0, 0.5], ["O", "18h", 0.1555, 0.8445, 0.0389], ["O", "18h", 0.1554, 0.8446, 0.4602]], "relaxed_in": "r²SCAN+U (U = 2.5 eV on Fe and 3 eV on W)", "starting_structure": "a calculated one from the Alexandria database"}, "ground_state": {"method": "r²SCAN+U", "program": "dft", "energy_above_hull_meV_per_atom": 41, "magnetic_order": "antiferromagnetic"}, "notes_on_the_results": {"notes": ["Those differ slightly, which adds to the error of any difference between the runs, and can by itself fail a check.", "Its energy isn't settled. A pair that lies 3.05 eV above the cheapest fails a check. One Fe lies 5.9 Å away, about as far as the supercell reaches, yet its bond to one O, which is 4.5 Å from the defect, goes from 2.05 to 3.11 Å. So the distortion may be that of the defect and its copies together, and a lone one's may differ. It changes how the orbitals are filled over 5.0 Å away, so the supercell has left the crystal's state. In a supercell of 80 atoms that repeats every 11.6 Å, the calculation gave 1.32 eV for the exchange of Fe–W2 (2.65 Å). The cell's net moment changed by 8.00 μB. A lone swap's energy in this crystal may be very different, so nothing here counts as a value. A learned potential (PET-OMat) gave DFT its first guess. Ba2–Fe (3.48 Å) and Ba2–Fe (3.44 Å) don't count, since on relaxing one of the two atoms goes back to its own site.", "The remaining notes are on the crystal's structure and ground state.", "The crystal lies 41 meV per atom above another structure of this formula, one from the Materials Project in space group C2/c."]}, "run_times": {"this_property": ["The learned potential PET-OMat, relaxations of a supercell with an antisite pair, 2 runs (80 atoms): 66 s (9 defect positions) and 86 s (3 defect positions) on 16 vCPUs.", "r²SCAN+U relaxation in a fixed cell, 12 runs (80 atoms, 9 k-points, spin-polarised): from 3.1 min (6 steps) to 18 min (21 steps) on 16 vCPUs, summing to 96 min.", "r²SCAN+U single point, 13 runs (spin-polarised): from 35 s (40 atoms, 32 k-points) to 3.0 min (80 atoms, 16 k-points) on 16 vCPUs, summing to 20 min.", "r²SCAN+U single point, 2 runs (80 atoms, 9 k-points, spin-polarised): 12 to 37 min each on 16 vCPUs.", "Together these used 45 vCPU-hours.", "Its runs, timed or not, include those on the perfect crystal."]}}